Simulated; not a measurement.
{"formula": "NaMnZr2F11", "space_group": "C2/m", "property": "magnetocrystalline anisotropy and orbital moments", "method": {"name": "r²SCAN with spin–orbit coupling, in the projected form, by second variation", "program": "dft", "known_error": "On insulators with first-row d³ or high-spin d⁵ ions in our tests, it missed the measured anisotropy by up to 0.35 meV per magnetic atom. On eight of those in the DFT code, second variation missed by up to 0.13 meV, which was half of that crystal's measured value, and gave the wrong sign for one with a tiny anisotropy. r²SCAN has no unique form for spins that can tilt. On 60 random magnets with small cells, in the DFT code but with older PAW data and coarser k-meshes, the spin–orbit part in its multicollinear form, which we trust less, differed from the projected form's by a median of 21%, and had the other sign for 6. In the projected form, second variation came within 10% of self-consistent runs for 56 of the 58 of those that had both."}, "notes": ["These values belong to the calculated collinear order, which may well not be the real one, and another order would have others.", "In the calculated order, spins are opposed in half of the Mn–Mn pairs at 5.74 Å and in all at 6.82 Å. The real crystal's pattern can be another.", "Spin–orbit coupling is added to the collinear state by second variation. In r²SCAN the spin moments within atomic spheres are Mn ±4.27 μB. This calculation leaves out the U, so its moments and gap differ from the ground state's. Without spin–orbit coupling, and on a rough k-mesh, the gap is about 3.6 eV.", "The anisotropy is for 0 K, and includes the dipolar energy.", "The remaining notes are on the crystal's structure and ground state.", "In our tests on five chlorides and bromides, the gap in r²SCAN with a U was up to 1.5 eV too narrow. We have tested no fluoride, whose gap may be several eV too narrow.", "r²SCAN+U can choose the wrong magnetic order, or give one to a crystal that really has none."], "caution": "Some of these results are doubtful; see the notes after them.", "structure": {"cell": {"a": 9.239, "b": 6.816, "c": 7.831, "beta": 116.27}, "sites": [["Na", "2a", 0, 0, 0], ["Mn", "2c", 0, 0, 0.5], ["Zr", "4i", 0.4983, 0, 0.7676], ["F", "2d", 0, 0.5, 0.5], ["F", "4g", 0, 0.3302, 0], ["F", "4i", 0.2544, 0, 0.6506], ["F", "4i", 0.2654, 0, 0.1063], ["F", "8j", 0.0118, 0.209, 0.3057]], "relaxed_in": "r²SCAN+U (U = 1.7 eV on Mn)", "starting_structure": "a measured one from the Crystallography Open Database"}, "values": {"anisotropy_constant_MJ_per_m3": 0.013, "anisotropy_energy_meV_per_magnetic_atom": 0.019, "easy_axis": "[1 0.95 0.18]", "hard_axis": "[−0.41 1 0.54]", "direction_is_clear_of_the_known_error": false}, "ground_state": {"method": "r²SCAN+U", "program": "dft", "energy_above_hull_meV_per_atom": 1, "magnetic_order": "antiferromagnetic", "kind_of_order_is_decided_in_this_method": false}, "notes_on_the_results": {"notes": ["The easiest direction comes out as [1 0.95 0.18]. Spins along [0.50 −0.43 1] cost 0.0185 meV per magnetic atom more, and along [−0.41 1 0.54], the hardest, 0.0383. The barrier between the first two is K = 0.0134 MJ/m³. K is less than semilocal functionals usually miss by in an insulator, so which direction is easier isn't settled. The order has less symmetry than the crystal, and this is for the domain whose spins are reversed by the shortest step along [1 −1 0] and kept by that along [110].", "In meV per magnetic atom, the energy along [0.50 −0.43 1] less that along [1 0.95 0.18] is made of +0.0063 from spin–orbit coupling in second variation and +0.0123 from the dipolar fields between the atoms (without a sample's shape). Half the change in each element's spin–orbit energy is Na +0.0000, Mn +0.0023, Zr +0.0031, F +0.0009. That splits what two elements cause together equally between them, and would add up to the first part if second order were exact.", "Orbital moments projected on orthogonalised (Löwdin) atomic orbitals are all under 0.002 μB.", "The dipolar part is summed over the spin density of the run without spin–orbit coupling. It leaves out each atom's field on itself, taking an atom to be all the points that lie nearest to it. With touching spheres as the atoms, it would be +0.0138 meV per magnetic atom, in place of +0.0123.", "In its projected form, r²SCAN sees the spin density only along the direction that is being tested, so a tilt of the spins away from that direction has no exchange field.", "The finest k-mesh has 192 points, with a smearing of 0.05 eV. The directions are compared by their free energies at that smearing. The PAW data and the cutoff, of 627 eV, are the defaults of the DFT code.", "The remaining notes are on the crystal's structure and ground state.", "The magnetic order is undecided, since the lowest states are too close to rank with confidence.", "The gap depends on the order: in r²SCAN+U and on the same k-points, another state, with a net moment of 5.0 μB per formula unit, has a gap that is 0.13 eV narrower."]}, "run_times": {"this_property": ["r²SCAN single point (30 atoms, 24 k-points, spin-polarised): 20 s on 8 vCPUs (Intel Xeon).", "NumPy and SciPy, dipolar sum over the spin density: 23 s on 8 vCPUs (Intel Xeon).", "r²SCAN single point with force-theorem magnetic anisotropy, continued from the converged state, 2 runs (30 atoms, 24 k-points, spin-polarised): 1.8 min and 5.1 min (192-point k-mesh for the non-self-consistent bands) on 8 vCPUs (Intel Xeon).", "Together these used 61 vCPU-minutes."]}}